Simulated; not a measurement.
{"formula": "La2ZnRhO6", "space_group": "P2_1/c", "property": "band gap", "method": {"name": "HSE06, without phonons or spin–orbit coupling", "program": "dft", "known_error": "In our one test on a magnet of a 4d or 5d metal HSE06's gap was about 2 eV wider than the measured one, and in 44 magnetic insulators of 3d metals it missed by 0.7 eV on average."}, "notes": ["The least direct gap is taken within one spin.", "HSE06's band edges were sought on its k-mesh, at points where the ground state's bands lie at or near their edges, and where its own levels pointed to a narrower gap. So a place that symmetry doesn't fix is usually taken from those bands, and is only rough.", "An atomic sphere holds only a third to three quarters of a 4d or 5d ion's spin.", "Coordinates of k are in the reciprocal axes of the conventional cell.", "The remaining notes are on the crystal's structure and ground state.", "r²SCAN can choose the wrong magnetic order, or give one to a crystal that really has none."], "caution": "Some of these results are doubtful; see the notes after them.", "structure": {"cell": {"a": 5.586, "b": 5.672, "c": 9.612, "beta": 125.11}, "sites": [["La", "4e", 0.2369, 0.0472, 0.7486], ["Zn", "2a", 0, 0, 0], ["Rh", "2d", 0.5, 0, 0.5], ["O", "4e", 0.1604, 0.2066, 0.4527], ["O", "4e", 0.2572, 0.7152, 0.4559], ["O", "4e", 0.3394, 0.0187, 0.2549]], "relaxed_in": "r²SCAN", "starting_structure": "a measured one from the Crystallography Open Database"}, "values": {"band_gap_eV": 1.46, "gap_type": "indirect", "valence_top_at": "near k = (0.49, 0.39, 0)", "conduction_bottom_at": "zone-boundary point k = (0.5, 0, 0)", "least_direct_gap_eV": 1.55, "least_direct_gap_at": "near k = (0.49, 0.39, 0)", "sizes_of_the_largest_moments_within_atomic_spheres_μB": {"Rh": 0.58}}, "ground_state": {"method": "r²SCAN", "program": "dft", "energy_above_hull_meV_per_atom": 0, "band_gap_eV": 0.07, "magnetic_order": "ferromagnetic", "kind_of_order_is_decided_in_this_method": false}, "notes_on_the_results": {"notes": ["Both edges belong to the minority spin.", "HSE06 can hold up moments and open a false gap in a compound of a 4d or 5d metal that is really a metal, as many ruthenates and molybdates are.", "The remaining notes are on the crystal's structure and ground state.", "The magnetic order is undecided, since the lowest states are too close to rank with confidence.", "The gap depends on the order: in r²SCAN and on the same k-points, another state, with opposed spins and no net moment, has a gap of 0.30 eV.", "The ground state leaves out spin–orbit coupling, which is strong on Rh, and can change or remove the moments, and with them the order and any gap."]}, "run_times": {"this_property": ["HSE06 single point with band energies, 3 runs (20 atoms, 36 k-points, spin-polarised): from 7.4 min (bands at 5 k-points) to 13 min (bands at 16 k-points) on 16 vCPUs (AMD EPYC), summing to 31 min."]}}